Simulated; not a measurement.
{"formula": "Rb3Ag2CuCl8", "space_group": "C2/m", "property": "Bader charges", "method": {"name": "r²SCAN+U+rVV10 (U = 3 eV on Cu), with Bader's analysis of the density", "program": "our DFT code", "known_error": "In our tests on over 100 crystals, our DFT code's and VASP's mean charges of an element differed by 0.01 e in the median, and by about 0.3 e at most, in perchlorates, where our DFT code's match a calculation with all the electrons."}, "notes": ["Sites are numbered by element in the order of the structure's list, and are given only where an element's atoms differ by 0.05 e or more.", "A Bader charge is not an oxidation state: in a salt it's usually smaller, and in an alloy it also counts how the atoms share the space.", "Our own script averages the atoms' charges, and gives any maximum of the density on a bond between two like atoms of a non-metal or metalloid to those atoms.", "The remaining notes are on the crystal's structure and ground state.", "In our tests on five chlorides and bromides, the gap in r²SCAN with a U was up to 1.5 eV too narrow."], "structure": {"cell": {"a": 13.185, "b": 6.523, "c": 9.224, "beta": 102.74}, "sites": [["Rb", "2a", 0, 0, 0], ["Rb", "4i", 0.3542, 0, 0.6205], ["Ag", "4i", 0.2856, 0, 0.1703], ["Cu", "2c", 0, 0, 0.5], ["Cl", "4i", 0.1633, 0, 0.327], ["Cl", "4i", 0.3598, 0, 0.9613], ["Cl", "8j", 0.0822, 0.236, 0.6583]], "relaxed_in": "r²SCAN+U+rVV10 (U = 3 eV on Cu)", "starting_structure": "a calculated one from the Alexandria database"}, "values": {"mean_charges_e": {"Rb": 0.87, "Ag": 0.65, "Cu": 0.92, "Cl": -0.6}, "charges_of_unlike_sites_e": {"Cl1": -0.67, "Cl2": -0.65, "Cl3": -0.55}, "mean_basin_volumes_Å3": {"Rb": 27.9, "Ag": 22.4, "Cu": 11.0, "Cl": 30.8}}, "ground_state": {"method": "r²SCAN+U+rVV10", "program": "our DFT code", "energy_above_hull_meV_per_atom": 73, "magnetic_order": "none"}, "notes_on_the_results": {"notes": ["The remaining notes are on the crystal's structure and ground state.", "The crystal's relaxation began in space group P-3m1 with 14 atoms in the primitive cell, and didn't keep that symmetry."]}, "run_times": {"this_property": ["Our DFT code, r²SCAN+U+rVV10 single point with Bader charges (14 atoms, 108 k-points): 2.8 min on 4 vCPUs (Intel Xeon)."]}}